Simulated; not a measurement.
{"formula": "Pd3Pt3Au2", "space_group": "C2/m", "property": "electric field gradients and quadrupole couplings", "method": {"name": "r²SCAN", "program": "our DFT code", "known_error": "These runs use our DFT code's usual PAW data, as the ground state did."}, "notes": ["The gradients are for atoms at rest. Vzz is the tensor's principal value of largest size. A coupling is the size of eQVzz/h, for the isotope's tabulated quadrupole moment Q (Stone, IAEA, INDC(NDS)-0833, 2021). A site's number counts its element's sites in the structure's order.", "Spin–orbit coupling is left out, which can move the gradients at and beside Pt and Au. In our tests it moved some heavy elements' by next to nothing, and Bi's in Bi₂Se₃ by over half.", "The gradients are those of the magnetic state, whose order, uneven filling of the orbitals or slight distortion can give a site a gradient or an asymmetry that the structure's symmetry forbids. Where it makes a site's atoms differ, the largest is given. An NQR line leaves out the hyperfine field of that order, which would split it."], "caution": "The crystal's structure or ground state is in some doubt; see the notes after the results.", "values": {"sites": {"Pd1": {"Vzz_1e21_V_per_m2": 2.03, "asymmetry": 0.05, "isotope": "105Pd", "quadrupole_coupling_size_MHz": 32.3, "highest_NQR_line_MHz": 9.7}, "Pd2": {"Vzz_1e21_V_per_m2": -2.07, "asymmetry": 0.38, "isotope": "105Pd", "quadrupole_coupling_size_MHz": 33.1, "highest_NQR_line_MHz": 9.67}, "Pt1": {"Vzz_1e21_V_per_m2": 4.78, "asymmetry": 0.2}, "Pt2": {"Vzz_1e21_V_per_m2": -2.71, "asymmetry": 0.28}, "Au": {"Vzz_1e21_V_per_m2": -2.04, "asymmetry": 0.14, "Vzz_axis": "along b (along its bonds to Pd and Pt)", "isotope": "197Au", "quadrupole_coupling_size_MHz": 26.9, "highest_NQR_line_MHz": 13.5}}}, "structure": {"cell": {"a": 5.651, "b": 11.249, "c": 4.837, "beta": 125.35}, "sites": [["Pd", "2a", 0, 0, 0], ["Pd", "4h", 0, 0.1251, 0.5], ["Pt", "2b", 0, 0.5, 0], ["Pt", "4h", 0, 0.3814, 0.5], ["Au", "4g", 0, 0.2504, 0]], "relaxed_in": "r²SCAN", "starting_structure": "a calculated one from the Alexandria database"}, "ground_state": {"method": "r²SCAN", "program": "our DFT code", "energy_above_hull_meV_per_atom": 57, "magnetic_order": "ferromagnetic", "kind_of_order_is_decided_in_this_method": false}, "notes_on_the_results": {"notes": ["By Löwdin's projections in our DFT code, Au's d orbitals hold 9.69 electrons, and dxy + dx²−y² − (dxz + dyz)/2 − dz² is +0.01, with z along the axis of Vzz. These counts move charge from anions to cations, so they compare only between sites with like neighbours, and to about 0.03 electron. A positive imbalance makes Vzz more positive, but uneven p orbitals, which aren't counted, often outweigh it.", "The gradient at Pd1, Pd2, Pt1 and Pt2 is what is left of large parts that cancel. In our repeats of gradients over 0.3 × 10²¹ V/m² that passed our other checks, our DFT code's and VASP's sizes differed by over a quarter at 3 of 36 sites of Pd.", "The gradient at Au is less sure than the known error says. Those of linear gold(I) were 11 to 38% too small, and those of square-planar gold(III) up to 1.9 mm/s off, most of all where the measured one is near zero.", "At Pd1, Pd2, Pt1 and Pt2, a coarser mesh of k-points may change the gradient by up to a quarter, or by 0.04 × 10²¹ V/m² where it is small.", "We haven't compared a gradient at Pt1 and Pt2 with measurement, so the known error doesn't cover it.", "The remaining notes are on the crystal's structure and ground state.", "The magnetic order is undecided, since the lowest states are too close to rank with confidence. DFT often gives a metal weak moments that the real one lacks, so this one's may not be real.", "The moments vanish in a run with spin–orbit coupling, so the magnetic order that is given may exist only without it."]}, "run_times": {"this_property": ["Our DFT code, r²SCAN single point with electric field gradients (8 atoms, 3,264 k-points, spin-polarised): 4.5 min on 16 vCPUs (Intel Xeon).", "Our DFT code, r²SCAN single point with electric field gradients on a coarser k-mesh as a check (8 atoms, 1,536 k-points, spin-polarised): 1.8 min on 16 vCPUs (Intel Xeon).", "Our DFT code, r²SCAN single point (8 atoms, 750 k-points, spin-polarised): 77 s on 16 vCPUs (AMD EPYC).", "Together these used 2.0 vCPU-hours."]}}